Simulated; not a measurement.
{"formula": "Y2Ir3Al", "space_group": "R-3m", "property": "relaxed structure and formation energy", "method": {"name": "r²SCAN", "program": "dft", "known_error": "On alloys and other crystals with few anions or none in our tests, it missed measured formation enthalpies by 0.05 eV per atom and volumes by 1.5% on average. Its competing phases and elements may have used one too. Put on one zero, their energies agreed within 0.13 meV per atom in nine of ten, but about one magnetic run in fifty ended in another state."}, "notes": ["A learned potential took the relaxation's first steps, and DFT finished it. No distortion of lower symmetry was looked for, except any that an order of spins or orbitals brings, so the crystal may be unstable against one.", "The values with spin–orbit coupling rest on a further run, with no atom moved. All the others leave it out.", "The hull is built from a list of measured and predicted phases of these elements, in the same method. Most of those were relaxed by a learned potential and then loosely by DFT, which in a few left the potential's cell as it was.", "In our tests the cohesive energies of 22 transition metals missed by 0.4 eV per atom on average, and a compound carries its elements' errors in proportion.", "The states at the Fermi level are averaged over about 0.1 eV.", "The formation energy is relative to hcp Y (ferromagnetic in r²SCAN, unlike the real metal; the moments lower it by about 40 meV per atom), fcc Ir and fcc Al.", "Our list of phases has no other structure of this formula, so none was compared."], "values": {"formation_energy_eV_per_atom": -0.981, "energy_above_hull_meV_per_atom": 0, "cohesive_energy_eV_per_atom": 6.52, "band_gap_eV": 0.0, "states_at_fermi_level_per_eV_per_atom": 0.47, "unenhanced_sommerfeld_coefficient_mJ_per_K2_per_mol_of_atoms": 1.11, "density_g_per_cm3": 12.14, "volume_Å3_per_atom": 17.82, "magnetic_order": "none", "formation_energy_with_spin_orbit_eV_per_atom": -0.974, "band_gap_with_spin_orbit_eV": 0.0, "states_at_fermi_level_with_spin_orbit_per_eV_per_atom": 0.47, "dimensions_of_bonding": 3, "is_polar": false, "nearest_neighbours_Å": {"Ir–Al": 2.56, "Y–Ir": 2.94}, "neighbours": {"Y": "9 Ir (3 at 2.94 and 6 at 3.17 Å), 4 Y (1 at 3.04 and 3 at 3.35 Å) and 3 Al at 3.25 Å", "Ir": "2 Al at 2.56 Å, 4 Ir at 2.79 Å and 6 Y (2 at 2.94 and 4 at 3.17 Å) [icosahedron]", "Al": "6 Ir at 2.56 Å and 6 Y at 3.25 Å [icosahedron]"}, "lowest_mixture_of_other_formulas": [{"formula": "Y2Ir2Al", "space_group": "Immm", "share_of_atoms": 0.556, "formation_energy_eV_per_atom": -0.998, "structure_is_from": "OQMD"}, {"formula": "YIr2", "space_group": "Fd-3m", "share_of_atoms": 0.333, "formation_energy_eV_per_atom": -0.872, "structure_is_from": "the Materials Project"}, {"formula": "IrAl", "space_group": "Pm-3m", "share_of_atoms": 0.111, "formation_energy_eV_per_atom": -1.037, "structure_is_from": "the Materials Project"}], "energy_above_that_mixture_meV_per_atom": -20}, "structure": {"cell": {"a": 5.572, "c": 11.931}, "sites": [["Y", "6c", 0, 0, 0.3726], ["Ir", "9d", 0.5, 0, 0.5], ["Al", "3a", 0, 0, 0]], "relaxed_in": "r²SCAN", "before_relaxation": {"source": "a calculated one from the Alexandria database", "space_group": "R-3m", "cell": {"a": 5.591, "c": 12.068}, "sites": [["Y", "6c", 0, 0, 0.3728], ["Ir", "9d", 0.5, 0, 0.5], ["Al", "3a", 0, 0, 0]]}}, "notes_on_the_results": {"notes": ["The relaxed crystal is itself among the listed phases, one from Alexandria.", "No lower state came from starting with parallel spins."]}, "run_times": {"relaxation_and_ground_state": ["The learned potential PET-MAD, first guess at the structure, which DFT may not use (6 atoms): 11 s on 4 vCPUs (Intel Xeon).", "r²SCAN single point, 5 runs (6 atoms): from 6 s (7×7×7 k-mesh, light settings) to 14 s (10×10×10 k-mesh) on 4 vCPUs (AMD EPYC), summing to 50 s.", "r²SCAN relaxation (6 atoms, 7×7×7 k-mesh, 6 steps): 16 s on 4 vCPUs (AMD EPYC).", "r²SCAN single point with band energies (6 atoms, 484 k-points, bands at 247 k-points): 21 s on 4 vCPUs (AMD EPYC).", "r²SCAN single point with density of states (6 atoms, 243 k-points, 1,944-point k-mesh for the density of states): 17 s on 4 vCPUs (AMD EPYC).", "r²SCAN+SOC single point with density of states (6 atoms, 243 k-points, 1,944-point k-mesh for the density of states): 15 s on 16 vCPUs (AMD EPYC).", "Together these used 12 vCPU-minutes."]}}